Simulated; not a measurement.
{"formula": "Ag2CdZn3Ga2S8", "space_group": "P1", "property": "point defect", "of": {"defect": "F on S's site", "site": ["S", "1a", 0.8528, 0.823, 0.7412]}, "method": {"name": "DD-RSH-CAM supercell at one k-point, with the atoms held where r²SCAN left them after a search in PBEsol, and corrected for its size", "program": "VASP 6.6.1, with our DFT code for the band gap and the permittivities, and pydefect 0.10.1 for the correction", "known_error": "Seventeen donors' levels were 0.19 eV from measured ones on average, but the six deeper than 0.1 eV were 0.4 off and the worst 1.7."}, "notes": ["VASP then ran DD-RSH-CAM on four of the defect's structures and on the perfect cell, with the atoms held. Those are the states that were stable in r²SCAN or might become so, and the hybrid hasn't tested any other charge. The valence-band top is the perfect cell's highest level, moved by r²SCAN's step from its k-point to the true top, and the gap of 3.3 eV is DD-RSH-CAM's by our DFT code. DD-RSH-CAM's share of exact exchange falls from 100% at short range to 17% at long range, which is the inverse of the crystal's electronic permittivity, and is half way between at 0.4 Å.", "Only the nearest neighbours are listed, so longer bonds may be left out.", "The remaining notes are on the crystal's structure and ground state.", "r²SCAN puts Cu's and Ag's filled d levels too high, so such a compound's gap is typically 0.6 to 1.1 eV too narrow, and can close."], "caution": "Some of these results are doubtful; see the notes after them.", "structure": {"cell": {"a": 6.421, "b": 6.683, "c": 7.917, "alpha": 90.15, "beta": 90.03, "gamma": 89.86}, "sites": [["Ag", "1a", 0, 0, 0], ["Ag", "1a", 0.4882, 0.3203, 0.515], ["Cd", "1a", 0.9903, 0.4999, 0.2605], ["Zn", "1a", 0.4889, 0.8412, 0.2557], ["Zn", "1a", 0.4868, 0.833, 0.7584], ["Zn", "1a", 0.9888, 0.4995, 0.7581], ["Ga", "1a", 0.4896, 0.3445, 1.0032], ["Ga", "1a", 0.985, 0.9879, 0.5137], ["S", "1a", 0.3424, 0.9647, 0.5087], ["S", "1a", 0.3532, 0.5067, 0.775], ["S", "1a", 0.3851, 0.5047, 0.2431], ["S", "1a", 0.3915, 0.0129, 0.0058], ["S", "1a", 0.8438, 0.3524, 0.9934], ["S", "1a", 0.8523, 0.8547, 0.2726], ["S", "1a", 0.8528, 0.823, 0.7412], ["S", "1a", 0.8839, 0.3138, 0.5241]], "relaxed_in": "r²SCAN", "starting_structure": "a calculated one from the Materials Project"}, "values": {"host_band_gap_eV": 3.29, "stable_charges": [1, -1], "transition_levels": [{"charges": "+1/-1", "above_valence_band_eV": 2.62, "below_conduction_band_eV": 0.67}]}, "ground_state": {"method": "r²SCAN", "program": "our DFT code", "energy_above_hull_meV_per_atom": 8, "magnetic_order": "none"}, "notes_on_the_results": {"notes": ["Charges from +1 to −1 were calculated, in a supercell of 64 atoms whose images lie 12.2 Å apart. There, at one mean-value k-point, away from Γ, VASP relaxed eleven defect structures with PBEsol, and then, with r²SCAN, the best at each charge that the defect held. A relaxation stops, often at its first step in the second functional, once it is predicted to gain under 4 meV more in the first or 8 meV in the second, and that gain is counted. One that runs out of steps may have up to 50 meV left. The size correction (after Kumagai and Oba) uses a static permittivity of 8.6 to 9.0 by axis. Of three sites it is on the one that is lowest at a charge of +1, by 0.06 and 0.14 eV in PBEsol. Its other charges were started only there, and on another site its levels may differ. Of the eight sites that S has, only three were calculated.", "As the Fermi level rises through the gap, the defect's charge goes from +1 to −1. (+1/−1) lies 2.62 eV above the valence-band top and 0.67 eV below the conduction-band bottom. It takes more than one electron at once (negative U), and there the charge 0 lies 0.37 eV higher.", "Counting from the valence-band top, the study from r²SCAN's energies, in HSE06's gap of 2.7 eV, has (+1/−1) at 2.05 eV. That puts (+1/−1) 0.61 eV below HSE06's conduction-band bottom.", "At a charge of +1, it has 1 Ga at 1.89 Å and 1 Zn at 2.13 Å, where S had 1 Ga at 2.28 Å, 2 Zn at 2.34 Å and 1 Ag at 2.55 Å (of which 1 Ag is now 3.35 Å away and 1 Zn is now 3.61 Å away), and lies 0.7 Å off the site. At a charge of −1, it has 2 Zn at 1.97 to 2.01 Å, where S had 1 Ga at 2.28 Å, 2 Zn at 2.34 Å and 1 Ag at 2.55 Å (of which 1 Ag is now 2.84 Å away and 1 Ga is now 2.79 Å away), and lies 1.0 Å off the site, and one Ag atom has moved 0.7 Å towards the defect's site."]}, "run_times": {"this_property": ["Our DFT code, r²SCAN DFPT permittivity and Born charges with their ground state (16 atoms, 48 k-points, further k-points of its own for the field's response): 2.2 min on 16 vCPUs (AMD EPYC).", "Our DFT code, RPA@r²SCAN dielectric matrix at one q-point with its ground state (16 atoms, 2 k-points, 1,417 empty bands, 150 eV screening cutoff): 36 s on 16 vCPUs (AMD EPYC).", "Our DFT code, DD-RSH-CAM single point (16 atoms, 36 k-points): 5.8 min on 16 vCPUs (AMD EPYC).", "Our DFT code, DD-RSH-CAM's screened stand-in single point with band energies (16 atoms, 36 k-points, bands at 1 k-point): 8.6 min on 16 vCPUs (AMD EPYC).", "Our DFT code, r²SCAN single point (16 atoms, 36 k-points): 23 s on 4 vCPUs (AMD EPYC).", "Our DFT code, HSE06 single point with band energies (16 atoms, 36 k-points, bands at 1 k-point): 5.1 min on 16 vCPUs (AMD EPYC).", "Our DFT code, r²SCAN single point with band energies (16 atoms, 60 k-points, bands at 4 k-points): 17 s on 16 vCPUs (AMD EPYC).", "Our DFT code, r²SCAN DFPT Γ-point phonons, permittivity and Born charges with their ground state (16 atoms, 48 k-points, further k-points of its own for the field's response): 3.4 min on 16 vCPUs (AMD EPYC).", "pydefect, finite-size charge corrections, 15 runs: 2 to 3 s each on 4 vCPUs, summing to 36 s.", "Its runs, timed or not, include those on the perfect crystal, and the semilocal search for the defect's structures."]}}